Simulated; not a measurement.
{"formula": "Sc2Ti4Ni3N3", "space_group": "C2/c", "property": "orbital make-up of the electronic states", "method": {"name": "r²SCAN, with Löwdin's projections of the states", "program": "our DFT code", "known_error": "In our tests on 61 crystals, our DFT code and VASP agreed within 0.05 eV on a centre and 1 point on a share nine times in ten, but another choice of orbitals often changes a share by 10 to 60% of itself, and typically moves a centre by 0.1 eV, or by 0.3 for an early metal's d and 0.7 for a metal's p."}, "notes": ["Our DFT code projects the states on free atoms' orbitals, made orthogonal by Löwdin's method, and our own script averages over energy, so counts and shares are approximate.", "A shell's centre is the mean energy of the middle 80% of its filled states, over all its element's atoms, and its marks are the means around their 10% and 90% points. Its count includes its share of the bonds, so a formally empty shell has one too.", "What a shell has below the lowest energy that is counted, as in the 2s bands of N, O and F, is left out, so its count can be short.", "Energies are from the Fermi level, and states are counted down to −12 eV. A shell may have gaps between its marks, so its centre is a mean and needn't be a level. Weight in a distant band can pull a mark far out, and the centre too.", "Densities of states are of both spins, and are converged to about 5%, except beside narrow peaks and in dips. Those at the Fermi level are averaged over about 0.1 eV, so beside a steep edge they take in its tail.", "The rest of the states lies in shells that aren't named, such as most elements' outer s, or in no orbital, as between the atoms. Most metals' empty p shells aren't projected on, so their neighbours' counts and shares take in part of that weight.", "The d shell of Sc is wide enough to take in part of the neighbours' states, so its weight in the filled states and at the Fermi level can be too high."], "structure": {"cell": {"a": 8.978, "b": 5.186, "c": 13.069, "beta": 103.61}, "sites": [["Sc", "8f", 0.0413, 0.0828, 0.8808], ["Ti", "8f", 0.1123, 0.4106, 0.088], ["Ti", "8f", 0.2235, 0.4184, 0.4123], ["Ni", "4e", 0, 0.4289, 0.25], ["Ni", "8f", 0.2444, 0.1606, 0.25], ["N", "4c", 0.25, 0.25, 0], ["N", "8f", 0.0842, 0.2525, 0.5]], "relaxed_in": "r²SCAN", "starting_structure": "a calculated one from the Open Quantum Materials Database"}, "values": {"filled_shells": {"Sc 3d": {"electrons_per_atom": 1.7, "centre_eV": -2.41, "lower_mark_eV": -5.5, "upper_mark_eV": -0.3}, "Ti 3d": {"electrons_per_atom": 2.7, "centre_eV": -2.7, "lower_mark_eV": -5.7, "upper_mark_eV": -0.4}, "Ni 3d": {"electrons_per_atom": 8.8, "centre_eV": -2.23, "lower_mark_eV": -3.1, "upper_mark_eV": -1.1}, "N 2p": {"electrons_per_atom": 4.1, "centre_eV": -5.07, "lower_mark_eV": -6.3, "upper_mark_eV": -3.6}}, "states_at_the_fermi_level_per_eV_per_atom": 0.6, "mean_states_per_eV_per_atom_in_ranges_from_the_fermi_level": {"−1.5 to 0 eV": 0.67, "−0.3 to 0 eV": 0.62, "0 to 0.3 eV": 0.51, "0 to 1.5 eV": 0.65}, "shares_at_the_fermi_level_percent": {"Ti 3d": 40, "Ni 3d": 26, "Sc 3d": 15, "N 2p": 3, "the rest": 16}, "states_at_the_fermi_level_per_eV_per_atom_of_its_element": {"Sc 3d": 0.53, "Ti 3d": 0.72, "Ni 3d": 0.63, "N 2p": 0.078}}, "ground_state": {"method": "r²SCAN", "program": "our DFT code", "energy_above_hull_meV_per_atom": 102, "magnetic_order": "none"}, "notes_on_the_results": {"notes": ["Within 1.5 eV of the Fermi level the density of states, per eV and atom and averaged over about 0.1 eV, is highest (0.93) at the lower end of that range. Within 1.5 eV of the Fermi level it is lowest (0.48) at −0.95 eV."]}, "run_times": {"this_property": ["Our DFT code, r²SCAN single point with density of states (24 atoms, 8×8×8 k-mesh, 15×15×15 k-mesh for the density of states): 10 min on 16 vCPUs (Intel Xeon)."]}}